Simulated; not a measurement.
{"property": "binding energies and charge levels of a defect pair", "host": "orthorhombic Si₂N₂O", "formula": "Si2N2O", "space_group": "Cmc2_1", "defect": "B on a site of Si next to an interstitial H", "symbol": "B_Si–H_i", "method": "The defects' values and the gaps are calculated by DFT, and not measured. The main ones are the hybrid HSE06's, with PBE0's and r²SCAN's beside them where those were obtained. The program is the DFT code, a plane-wave PAW code, at 420 eV, with one mean-value k-point in each supercell. In every functional the cell is held at r²SCAN's lattice, and the host's sites and the distances between them are r²SCAN's. At each charge r²SCAN relaxed many starts in the small cell (sites, bonds made or broken, spins and random moves), and the best of those in the main cell. HSE06 then relaxed the best few at the charges that might be stable, with further starts where a carrier might settle on one atom. PBE0, whose gap is wider, relaxed HSE06's lowest states again. Charged cells have Kumagai and Oba's correction (Phys. Rev. B 89, 195205), by our own code, with the static permittivity. Band edges are the perfect crystal's in the same functional, a hybrid's from a coarse mesh plus r²SCAN's change to a fine one, and they aren't shifted to the measured gap. As a check of the size, r²SCAN's lowest structures were relaxed again in the large cell. There is no spin–orbit coupling, dispersion term or vibrational energy. Each run's spin is collinear and fixed. Open shells with no net spin were tried only on dangling bonds in a covalent crystal, or where some moments had turned over by themselves. Holes on separate anions were mostly tried only with parallel spins, so their net spin is undecided.", "known_error": "Against 60 measured levels of pairs, most of them in Si and none a deep one in an oxide, this method's HSE06 missed by 0.09 eV on average and by at most 0.42, so close levels or spins may be in the wrong order, and 14 of the 60 came out metastable or at or beyond a band's edge. Against 18 measured binding energies HSE06 missed by 0.21 eV on average and by at most 0.74, nearly always binding too strongly. Other functionals' values weren't checked against measurements. Levels in wide-gap oxides and nitrides are probably less sure, since they move with the share of exact exchange. The large cell moved about 95% of r²SCAN's levels and bindings by 0.09 eV or less, though it tends to move a layered host's further. Searching 61 defects again, with three times the random moves, found a lower state in HSE06 for 5 of them, by 0.2 to 0.5 eV, and at 7 of 183 stable charges.", "definitions": "The two parts are nearest neighbours of their kinds of site, and an interstitial lies beside its partner or on an atom beside it. A binding energy is the separate parts' energy less the pair's, so it's positive where they attract. At a fixed charge the parts share it in the cheapest way that their counted states allow, which may leave a hole (h⁺) or an electron (e⁻) to the crystal. At a given Fermi level each has its own stable charge, and electrons come and go at that level. A neutral defect is the lowest of its neutral state and its charged ones with their carriers given to the crystal, at the band's edge or self-trapped. Each charge has the lowest sites, shape and spin that were found for it, so a level may join states on unlike sites. Levels are thermodynamic. Stable charges, structures and unlabelled values are HSE06's. A level at or just beyond an edge is of a localised state, and may lie inside the real gap, above all where HSE06's is too narrow. Another functional's values are for the same charges, from its own valence band, and may lie outside its own gap. They're left out where no such state was obtained in it, or its lowest isn't counted. A state isn't counted if a carrier has over 30% of its weight spread on the far half of the atoms, so shallow, hydrogen-like levels are missing, and such a donor or acceptor shows as charged across the gap. Nor is one in which the host breaks down at an extreme charge, by joining its anions with more holes than the parts bring or by further atoms leaving their sites, though most that have a milder charge's shape do count, as do most pairs with v_O at +2. Such states weren't searched in full. A state's energy is its cell's less the perfect cell's, with its electrons exchanged at the valence band's top and no reservoir for its atoms. Its nearest atoms are in Å from its middle. An atom's moment is the spin in its share of the cell, which can be a neighbour's dangling bond's. A small v is a vacancy.", "notes_with_values_in_HSE06_unless_they_name_another_method": ["Some of these results are doubtful; see the notes after them."], "band_gap_eV": {"HSE06": 6.61, "PBE0": 7.36, "r2SCAN": 5.61}, "binding_energies": {"at_fixed_charge": [{"reaction": "B_Si(0) + H_i(+1) → B_Si–H_i(+1)", "binding_eV": {"HSE06": 0.62, "PBE0": 0.62, "r2SCAN": 0.7, "r2SCAN_in_the_large_cell": 0.7}}, {"reaction": "B_Si(-1) + H_i(+1) → B_Si–H_i(0)", "binding_eV": {"HSE06": 1.57, "PBE0": 1.57, "r2SCAN": 1.54, "r2SCAN_in_the_large_cell": 1.54}}, {"reaction": "B_Si(-1) + H_i(-1) → B_Si–H_i(-2)", "binding_eV": {"HSE06": -0.68, "PBE0": -0.68, "r2SCAN": -0.66, "r2SCAN_in_the_large_cell": -0.69}}], "by_fermi_level_in_HSE06": [{"fermi_level": "the valence band's top", "reaction": "B_Si(+1) + H_i(+1) + e⁻ → B_Si–H_i(+1)", "binding_eV": {"HSE06": 0.35}}, {"fermi_level": "mid-gap", "reaction": "B_Si(-1) + H_i(+1) → B_Si–H_i(0)", "binding_eV": {"HSE06": 1.57}}, {"fermi_level": "the conduction band's bottom", "reaction": "B_Si(-1) + H_i(-1) → B_Si–H_i(-2)", "binding_eV": {"HSE06": -0.68}}], "between_neutral_defects_in_HSE06": {"binding_eV": {"HSE06": 4.89}, "with_their_carriers_in_the_crystal": []}}, "stable_charges_in_HSE06": [1, 0, -2], "charge_transition_levels": [{"transition": "(+1/0)", "above_valence_band_eV": {"HSE06": 0.14, "PBE0": 0.52, "r2SCAN": -0.24, "r2SCAN_in_the_large_cell": -0.25}, "below_conduction_band_in_HSE06_eV": 6.46}, {"transition": "(0/-2)", "above_valence_band_eV": {"HSE06": 4.95, "PBE0": 5.34, "r2SCAN": 4.21, "r2SCAN_in_the_large_cell": 4.22}, "below_conduction_band_in_HSE06_eV": 1.66}], "levels_of_metastable_charges_between": [{"transition": "(0/-1)", "above_valence_band_eV": {"HSE06": 5.94, "r2SCAN": 5.09}, "below_conduction_band_in_HSE06_eV": 0.67}, {"transition": "(-1/-2)", "above_valence_band_eV": {"HSE06": 3.95, "r2SCAN": 3.32}, "below_conduction_band_in_HSE06_eV": 2.65}], "parts_alone": {"B_Si": {"stable_charges_in_HSE06": [1, 0, -1], "charge_transition_levels": [{"transition": "(+1/0)", "above_valence_band_eV": {"HSE06": 0.27, "PBE0": 0.65, "r2SCAN": -0.18, "r2SCAN_in_the_large_cell": -0.19}, "below_conduction_band_in_HSE06_eV": 6.33}, {"transition": "(0/-1)", "above_valence_band_eV": {"HSE06": 1.09, "PBE0": 1.47, "r2SCAN": 0.6, "r2SCAN_in_the_large_cell": 0.6}, "below_conduction_band_in_HSE06_eV": 5.52}]}, "H_i": {"stable_charges_in_HSE06": [1, -1], "charge_transition_levels": [{"transition": "(+1/-1)", "above_valence_band_eV": {"HSE06": 3.82, "PBE0": 4.21, "r2SCAN": 3.11, "r2SCAN_in_the_large_cell": 3.1}, "below_conduction_band_in_HSE06_eV": 2.78}], "levels_of_metastable_charges_between": [{"transition": "(+1/0)", "above_valence_band_eV": {"HSE06": 4.41, "r2SCAN": 3.59}, "below_conduction_band_in_HSE06_eV": 2.19}, {"transition": "(0/-1)", "above_valence_band_eV": {"HSE06": 3.23, "r2SCAN": 2.62}, "below_conduction_band_in_HSE06_eV": 3.38}]}}, "states": [{"method": "HSE06", "charge": 2, "stable_for_fermi_levels_eV": null, "net_spin_μB": 2, "structure": "One B lies on a 4-fold site of Si, with 1 O at 1.44 Å and 3 N at 1.52 to 1.68 Å. One H lies between the sites, with 1 N at 1.03 Å. Those two atoms are 2.07 Å apart. Its largest moments, in μB, are 0.78 on N and 0.64 on N.", "energy_eV": {"HSE06": 466.204}, "of_which_Kumagai_Oba_correction_eV": 0.88}, {"method": "HSE06", "charge": 1, "stable_for_fermi_levels_eV": [0.0, 0.14], "net_spin_μB": 1, "structure": "One B lies on a 4-fold site of Si, with 1 O at 1.42 Å and 3 N at 1.52 to 1.70 Å. One H lies between the sites, with 1 N at 1.03 Å. Those two atoms are 2.07 Å apart. Its largest moments, in μB, are 0.77 on N.", "energy_eV": {"HSE06": 465.56}, "of_which_Kumagai_Oba_correction_eV": 0.217, "nearest_atoms": ["B -0.32 -0.23 0.96", "H 0.32 0.23 -0.96", "N -0.58 -0.22 -0.73", "O 1.06 0.10 1.13", "N -0.79 -1.53 1.60", "N -1.16 1.02 1.61", "Si -1.70 0.97 -1.54", "Si -0.35 -1.85 -1.54"], "next_state_found": {"method": "HSE06", "higher_by_eV": {"HSE06": 0.11}, "net_spin_μB": 1, "structure": "One B lies on a 4-fold site of Si, with 1 O at 1.42 Å and 3 N at 1.52 to 1.72 Å. One H lies between the sites, with 1 N at 1.03 Å. Those two atoms are 2.11 Å apart. Its largest moments, in μB, are 0.79 on N."}}, {"method": "HSE06", "charge": 0, "stable_for_fermi_levels_eV": [0.14, 4.95], "net_spin_μB": 0, "structure": "One B lies 0.61 Å from a 4-fold site of Si, with 3 N at 1.48 to 1.49 Å. One H lies between the sites, with 1 O at 0.96 Å. Those two atoms are 2.60 Å apart.", "energy_eV": {"HSE06": 465.704}, "of_which_Kumagai_Oba_correction_eV": 0, "nearest_atoms": ["B 1.05 -0.72 -0.27", "H -1.05 0.72 0.27", "O -1.24 -0.21 0.11", "N 0.99 -0.78 -1.74", "N 0.98 -2.00 0.47", "N 1.42 0.53 0.46", "Si -2.79 -0.58 -0.23"], "next_state_found": {"method": "HSE06", "higher_by_eV": {"HSE06": 0.09}, "net_spin_μB": 0, "structure": "One B lies 0.69 Å from a 4-fold site of Si, with 3 N at 1.47 to 1.49 Å. One H lies between the sites, with 1 O at 0.96 Å. Those two atoms are 2.15 Å apart."}}, {"method": "HSE06", "charge": -1, "stable_for_fermi_levels_eV": null, "net_spin_μB": 1, "structure": "One B lies on a 4-fold site of Si, with 1 O at 1.48 Å and 3 N at 1.59 to 1.61 Å. One H lies between the sites, with 2 O at 2.29 to 2.49 Å and 2 N at 2.60 to 2.63 Å. Those two atoms are 2.97 Å apart. Its largest moments, in μB, are 0.85 on H.", "energy_eV": {"HSE06": 471.645}, "of_which_Kumagai_Oba_correction_eV": 0.3}, {"method": "HSE06", "charge": -2, "stable_for_fermi_levels_eV": [4.95, 6.61], "net_spin_μB": 0, "structure": "One H lies between the sites, with 1 Si at 1.50 Å. One B lies on a 4-fold site of Si, with 1 O at 1.48 Å and 3 N at 1.57 to 1.62 Å. Those two atoms are 2.70 Å apart.", "energy_eV": {"HSE06": 475.598}, "of_which_Kumagai_Oba_correction_eV": 1.094, "nearest_atoms": ["H -1.16 0.57 -0.38", "B 1.16 -0.57 0.38", "O 2.60 -0.86 0.60", "Si -0.41 1.72 0.23", "N 0.78 0.78 1.08", "N 0.32 -1.76 1.07", "N 0.88 -0.47 -1.21", "O -1.83 2.20 0.97", "N 0.22 2.29 -1.33"], "next_state_found": {"method": "HSE06", "higher_by_eV": {"HSE06": 0.38}, "net_spin_μB": 0, "structure": "One B lies 0.95 Å from a 4-fold site of Si, with 1 H at 1.21 Å, 1 O at 1.44 Å and 2 N at 1.62 to 1.65 Å. One H lies between the sites, with 1 B at 1.21 Å, 2 O at 2.11 to 2.40 Å, 3 N at 2.25 to 2.37 Å and 1 Si at 2.49 Å. Those two atoms are 1.21 Å apart."}}], "search": {"charges_tried": [-4, -3, -2, -1, 0, 1, 2], "r2SCAN_relaxations_in_the_small_cell": 418, "r2SCAN_relaxations_in_the_main_cell": 49, "HSE06_relaxations": 22}, "host_crystal": {"lattice": "relaxed in r²SCAN", "primitive_cell_Å": ["0.0000 0.0000 4.8561", "4.4422 2.7507 0.0000", "-4.4422 2.7507 0.0000"], "atoms_Å": ["Si -2.8714 3.5795 4.8557", "Si 2.8714 1.9219 2.4276", "Si 2.8714 3.5795 4.8557", "Si -2.8714 1.9219 2.4276", "O 0.0000 1.1598 0.2482", "O 0.0000 4.3416 2.6763", "N -2.5025 3.4336 3.1812", "N 2.5025 2.0679 0.7531", "N 2.5025 3.4336 3.1812", "N -2.5025 2.0679 0.7531"], "static_permittivity_in_r2SCAN_xx_yy_zz": [5.3, 6.1, 6.4], "supercells": {"small": {"atoms": 80, "nearest_image_Å": 10.4}, "main": {"atoms": 160, "nearest_image_Å": 13.5, "matrix": [[-2, 2, 1], [-2, -2, -1], [0, -2, 1]], "k_point": [0.23, 0.27, -0.25]}, "large": {"atoms": 320, "nearest_image_Å": 17.2}}}, "notes_on_the_results": {"notes_with_values_in_HSE06_unless_they_name_another_method": ["B_Si–H_i(-2) was, in HSE06, 0.14 eV lower with its parts further apart, which isn't counted.", "H_i(-3) has a state in which atoms of the host have left their sites to take the further electrons, which isn't counted. It would lie under the more positive charges for a Fermi level above 6.51 eV."]}, "run_times": ["search of many r²SCAN relaxations, four at a time, in the small cell, 10 runs (80 to 81 atoms): 526 to 1,320 s each on 16 vCPUs (AMD EPYC, Intel Xeon).", "r²SCAN relaxation, in the main cell, 50 runs: 28 to 263 s each on 8 vCPUs (AMD EPYC, Intel Xeon).", "HSE06 band edges, in the primitive cell (10 atoms): 25 s on 32 vCPUs (AMD EPYC).", "r²SCAN band edges, in the primitive cell, 2 runs (10 atoms): 5 to 22 s each on 32 vCPUs (AMD EPYC).", "HSE06 relaxation, in the main cell, 23 runs: 6 to 17 s each on one H100.", "r²SCAN relaxation, in the large cell, 4 runs: 4 to 9 s each on one H100.", "PBE0 relaxation, in the main cell, 4 runs: 5 to 10 s each on one H100.", "PBE0 band edges, in the primitive cell (10 atoms): 18 s on 32 vCPUs (AMD EPYC)."]}